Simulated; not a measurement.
{"title": "Ordered monolayers of R–PO(OH)₂ (R = phenyl) on bare monoclinic WO₃(001)", "method": "Plane-wave PAW DFT in VASP 6.6.1, at 0 K with no vibrations. rev-vdW-DF2 relaxed the structures, and r²SCAN+rVV10, optB88-vdW and BEEF-vdW are single points on those. The three vdW-DFs use VASP's recommended PAW datasets at 500 eV, and r²SCAN+rVV10 harder ones at 600 eV. The single points have real-space projectors, a dipole correction and on a metal a finer mesh of k-points than the relaxations. Smearing is Gaussian, of 0.15 eV on a metal and otherwise 0.03, and energies are extrapolated to none. At each density, rigid molecules with extended chains were packed from random starts, the learned potential PET-MAD-S with D3 relaxed and varied the best of those, and DFT relaxed the lowest few. The free molecule is the lowest of up to four conformers, with its chain extended. A second search on the potential began from the lowest arrangements of the heads and their protons that it had found with ethyl tails.", "known_errors": "This kind of calculation missed our marks against measured monolayers, each of which was compared at its measured density, or else at the one with the lowest energy per molecule. For 33 layers the change of work function was off by 0.5 to 0.6 eV (69 to 87%, by the functional), mostly too negative, which is about as poor as guessing one value. Only 8 of those were measured from a clean face, and there rev-vdW-DF2 was off by 0.4 eV (56%). The tilts of 22 were off by 23° (109%), mostly too large. The thicknesses of 13 were off by 18%, and the densities of 18 by 19%, both mostly too small. The energies are unchecked. A second, harder search of 55 random layers found a packing over 0.1 eV lower for 3 of them, by up to 0.3 eV (16%). It moved their changes of work function, which depend strongly on the packing, by about 0.14 eV (12%) on average, and by up to 1.6 eV. Finer k-points moved 16 layers' energies by at most 0.02 eV (0.3% on average). The layer is a perfect crystal with at most three molecules in its cell, on a flat face. So small a cell can space the heads unevenly, which overstates a layer's crowding. A real layer has disordered chains, domains and pinholes, and may rebuild the face, as thiolates do on Cu, Ag and Au by binding adatoms. The search started from the stated form of the head, with acidic protons free to move, so another form may be lower. No barrier to forming the layer, or to its falling apart, was calculated. The energies leave out the entropy that a gas loses on binding, and any solvent, so they don't by themselves say which density forms. ", "face": {"name": "bare monoclinic WO₃(001)", "made": "The slab was cut from the bulk crystal, with 4 layers of octahedra, of which the lowest 2 are held. Half of the outer W keep their upright O. Its back is bare and relaxed. It keeps the lattice constants of r²SCAN+rVV10, and was relaxed again in each layer's own cell.", "caveat": "The crystal's relaxed lattice is up to 2.5% from the measured one (Acta Cryst. B 25, 1420), and the slab's W planes lie 3 to 4% further apart than in that relaxed crystal."}, "molecule": {"formula": "C₆H₇O₃P", "smiles": "OP(=O)(O)c1ccccc1", "R": "phenyl"}, "equation": "R–PO(OH)₂ → RPO₃H* + H*", "notation": "* marks what is on the face, and a negative energy is downhill from the clean face and the gas. The H* is on one of the face's anions. A tilt is from the face's normal, and the thickness runs from the clean face's highest atom to each molecule's highest, both other than H, and is averaged over the cell's molecules. The change of work function is that of the vacuum level over the face, against that under the slab. It leaves out band bending.", "layers": [{"molecules_per_nm²": 3.69, "area_per_molecule_Å²": 27.1, "molecules_in_the_cell": 2, "k_points": "2×2", "energy_of_the_equation_per_molecule_eV": {"rev-vdW-DF2": -2.2, "r²SCAN+rVV10": -2.38, "optB88-vdW": -2.49, "BEEF-vdW": -1.53}, "energy_per_area_in_rev-vdW-DF2_eV_per_nm²": -8.1, "change_of_work_function_eV": {"rev-vdW-DF2": -2.16, "r²SCAN+rVV10": -2.18, "optB88-vdW": -2.17, "BEEF-vdW": -2.15}, "tilt_of_each_tail_degrees": [28, 28], "thickness_Å": 5.0, "each_molecule's_bonds_to_the_face_Å": ["O–W 2.20", "O–W 2.21"], "packings_relaxed_with_the_potential": 449, "DFT's_other_packings_above_it_eV_per_molecule": [0.0, 0.07], "doubts": ["Some of these results are doubtful; see the notes after them."], "notes_on_the_results": {"doubts": ["Protons moved as it relaxed. In each cell the molecules have given none to the face, where by the equation they give 2. The values are of the relaxed structure."]}}, {"molecules_per_nm²": 1.84, "area_per_molecule_Å²": 54.2, "molecules_in_the_cell": 1, "k_points": "2×2", "energy_of_the_equation_per_molecule_eV": {"rev-vdW-DF2": -2.21, "r²SCAN+rVV10": -2.36, "optB88-vdW": -2.44, "BEEF-vdW": -1.64}, "energy_per_area_in_rev-vdW-DF2_eV_per_nm²": -4.1, "change_of_work_function_eV": {"rev-vdW-DF2": -1.24, "r²SCAN+rVV10": -1.25, "optB88-vdW": -1.25, "BEEF-vdW": -1.25}, "tilt_of_each_tail_degrees": [65], "thickness_Å": 3.4, "each_molecule's_bonds_to_the_face_Å": ["O–W 2.12"], "packings_relaxed_with_the_potential": 239, "DFT's_other_packings_above_it_eV_per_molecule": [0.0, 0.0], "doubts": ["Some of these results are doubtful; see the notes after them."], "notes_on_the_results": {"doubts": ["Protons moved as it relaxed. In each cell the molecules have given none to the face, where by the equation they give 1. The values are of the relaxed structure."]}}], "between_the_densities": {"molecules_per_nm²_with_the_lowest_energy_per_molecule": {"rev-vdW-DF2": 1.84, "r²SCAN+rVV10": 3.69, "optB88-vdW": 3.69, "BEEF-vdW": 1.84}, "one_density_is_within_0.05_eV_of_the_lowest_in_every_method": true, "energy_of_each_added_molecule_eV": {"from 1.84 to 3.69 per nm²": {"rev-vdW-DF2": -2.2, "r²SCAN+rVV10": -2.4, "optB88-vdW": -2.5, "BEEF-vdW": -1.4}}, "note": "An added molecule's energy is a small difference between two layers, which magnifies their errors several times."}, "structure_of_one_layer": {"molecules_per_nm²": 3.69, "cell_Å": [[5.187, 5.208, 0.0], [-5.229, 5.208, 0.0], [0.0, 0.0, 42.0]], "atoms_Å": ["O -0.80 6.32 1.00 held", "O -1.10 1.44 1.01 held", "O 2.88 4.85 2.70 held", "O -2.56 7.49 2.78 held", "O -4.86 5.13 2.78 held", "W 4.05 6.33 2.66 held", "W -1.08 6.26 2.66 held", "O -2.29 4.81 2.75 held", "O 0.05 7.77 3.19 held", "W -3.74 3.76 3.41 held", "W 1.56 3.66 3.41 held", "O 0.37 5.11 3.17 held", "O 2.63 7.51 3.17 held", "O 0.11 2.53 3.24 held", "O 4.07 5.95 4.96 held", "O -1.42 6.23 4.98 held", "O 1.92 3.69 5.10 held", "O -3.69 4.07 5.10 held", "O 0.40 7.39 6.67 held", "O -2.21 2.54 6.73 held", "O 0.05 4.71 6.72 held", "W -1.01 6.20 6.66 held", "W -1.07 1.10 6.66 held", "O 0.46 2.13 6.73 held", "O 2.63 5.15 7.22 held", "W 1.60 3.62 7.29 held", "W -3.71 3.69 7.29 held", "O -0.02 9.96 7.22 held", "O -2.19 7.70 7.23 held", "O -2.53 5.11 7.28 held", "O -0.68 6.24 8.86 held", "O -0.98 1.37 8.87 held", "O 1.50 8.46 9.00", "O 1.20 3.58 9.01", "O 3.14 4.64 10.56", "O -2.56 7.25 10.65", "O -4.62 5.14 10.66", "W 4.22 6.16 10.60", "W -1.03 6.18 10.60", "O -2.03 4.60 10.63", "O 0.02 7.75 11.12", "W 1.60 8.75 11.15", "W 1.59 3.60 11.15", "O 0.56 5.16 11.09", "O 2.66 7.22 11.09", "O 0.08 2.50 11.19", "O 4.21 5.83 12.78", "O -1.28 6.10 12.79", "O 1.98 3.60 12.87", "O -3.49 3.87 12.89", "O 0.65 7.15 14.49", "O -1.91 2.46 14.65", "O 0.10 4.53 14.62", "W -0.94 6.17 14.53", "W 4.35 6.05 14.54", "O 0.70 1.92 14.57", "O 2.71 5.10 15.00", "W 1.65 3.55 15.03", "W 1.75 8.68 15.02", "O 0.10 9.70 14.91", "O -1.97 7.69 14.93", "O -2.46 5.06 15.06", "O 1.64 8.42 16.78", "O 1.46 3.42 16.79", "O -0.68 9.16 17.80", "P -1.15 10.66 17.92", "O -2.69 10.50 18.20", "O -0.80 11.52 16.72", "C -0.55 11.36 19.45", "C -0.02 12.65 19.52", "C 0.37 13.18 20.75", "C 0.26 12.41 21.91", "C -0.25 11.11 21.84", "C -0.66 10.58 20.62", "H -2.43 14.24 17.63", "H 0.06 13.24 18.61", "H 0.77 14.20 20.79", "H 0.57 12.83 22.87", "H -0.34 10.50 22.75", "H -1.06 9.56 20.57", "O -0.61 6.18 16.71", "P -1.48 5.83 17.91", "O -1.66 4.30 18.17", "O -2.97 6.34 17.81", "C -0.76 6.40 19.45", "C -1.52 6.22 20.62", "C -0.99 6.60 21.85", "C 0.30 7.14 21.92", "C 1.05 7.32 20.76", "C 0.52 6.96 19.52", "H -3.18 7.25 17.44", "H -2.53 5.80 20.57", "H -1.58 6.47 22.76", "H 0.72 7.43 22.89", "H 2.06 7.75 20.81", "H 1.09 7.09 18.61", "H 2.06 4.58 17.65", "H 0.23 8.95 17.43"]}, "run_times": ["rev-vdW-DF2 relaxation of a molecule in VASP, with the learned potential PET-MAD-S choosing the steps, 2 runs (17 atoms): 363 to 450 s each on 32 vCPUs (AMD EPYC, Intel Xeon).", "single points of a molecule in VASP, in rev-vdW-DF2, optB88-vdW, BEEF-vdW (17 atoms): 207 s on 32 vCPUs (Intel Xeon).", "single points of a molecule in VASP, in r²SCAN+rVV10 (17 atoms): 248 s on 32 vCPUs (AMD EPYC).", "search over packings with the learned potential PET-MAD-S and D3, 10 runs (90 to 98 atoms): 756 to 1,495 s each on 32 vCPUs (AMD EPYC, Intel Xeon).", "rev-vdW-DF2 relaxation in VASP, with the learned potential PET-MAD-S choosing the steps, 9 runs (64 to 98 atoms): 776 to 5,308 s each on 32 vCPUs (AMD EPYC, Intel Xeon).", "single points in VASP, in rev-vdW-DF2, optB88-vdW, BEEF-vdW, 3 runs (64 to 98 atoms): 479 to 704 s each on 32 vCPUs (AMD EPYC, Intel Xeon).", "single points in VASP, in r²SCAN+rVV10, 3 runs (64 to 98 atoms): 677 to 1,374 s each on 32 vCPUs (AMD EPYC, Intel Xeon).", "single points in VASP, in rev-vdW-DF2, with spin, 2 runs (81 to 98 atoms): 440 to 516 s each on 32 vCPUs (AMD EPYC).", "search over packings with the learned potential PET-MAD-S and D3, 10 runs (77 to 81 atoms): 427 to 786 s each on 16 vCPUs (AMD EPYC)."]}